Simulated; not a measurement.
{"formula": "Ba5Al3F19", "space_group": "I4/m", "property": "band gap under pressure", "method": {"name": "r²SCAN, from cells of slightly less and more volume with the shape and atoms relaxed, at 0 K", "program": "dft", "known_error": "In our tests of r²SCAN on nine mostly stiff crystals without moments, the gap's dE/d ln V was on average 1.0 eV from the measured one and its dE/dP 7 meV per GPa, though a soft crystal's error per GPa can be many times that."}, "notes": ["The remaining notes are on the crystal's structure and ground state.", "The gap of a halide in r²SCAN is typically 25 to 35% too narrow, by our tests."], "caution": "Some of these results are doubtful; see the notes after them.", "values": {"gap_slope_with_pressure_meV_per_GPa": null, "gap_slope_with_log_volume_eV": null, "least_direct_gap_slope_with_log_volume_eV": null, "hydrostatic_bulk_modulus_GPa": 62.0}, "structure": {"cell": {"a": 14.568, "c": 7.481}, "sites": [["Ba", "4d", 0, 0.5, 0.25], ["Ba", "8h", 0.0542, 0.2138, 0], ["Ba", "8h", 0.26, 0.4136, 0], ["Al", "4e", 0, 0, 0.2533], ["Al", "8h", 0.1775, 0.6579, 0], ["F", "2a", 0, 0, 0], ["F", "2b", 0, 0, 0.5], ["F", "8h", 0.0754, 0.3833, 0], ["F", "8h", 0.1232, 0.5471, 0], ["F", "8h", 0.233, 0.2339, 0], ["F", "16i", 0.0497, 0.8884, 0.2413], ["F", "16i", 0.0949, 0.6956, 0.1688], ["F", "16i", 0.114, 0.2432, 0.3338]], "relaxed_in": "r²SCAN", "starting_structure": "a calculated one from the Materials Project"}, "ground_state": {"method": "r²SCAN", "program": "dft", "energy_above_hull_meV_per_atom": 13, "band_gap_eV": 7.94, "magnetic_order": "none"}, "notes_on_the_results": {"notes": ["With 2% less and more volume (steps of 0.02 in ln V), and the shape and atoms relaxed, the pressure changes by +1.32 and −1.16 GPa, which is a bulk modulus of 62.0 GPa. Each 1% of volume changes a by 0.36% and c by 0.27%.", "The r²SCAN gap changes by +67 meV when squeezed and by −86 meV when stretched. Those make no single slope. The squeezed side alone gives a dE/d ln V of −3.37 eV and the stretched side −4.29, and neither counts as a result.", "The least direct gap changes by +75 meV when squeezed and by −95 meV when stretched. Those make no single slope. The squeezed side alone gives a dE/d ln V of −3.73 eV and the stretched side −4.77, and neither counts as a result.", "Its elastic constants didn't settle whether the structure is mechanically stable, and these results are for it with its symmetry kept."]}, "run_times": {"this_property": ["r²SCAN relaxation in a fixed cell, 5 runs (54 atoms, 45 k-points): from 25 s (3 steps) to 61 s (5 steps) on 16 vCPUs (AMD EPYC), summing to 3.6 min.", "r²SCAN single point with band energies, 3 runs (54 atoms, 3×3×3 k-mesh, bands at 13 k-points): 20 to 32 s each on 16 vCPUs (AMD EPYC), summing to 75 s.", "Together these used 78 vCPU-minutes."]}}